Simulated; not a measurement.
{"formula": "Ba3Ge2Bi2", "space_group": "Immm", "property": "plasma frequency and Fermi velocity", "method": {"name": "r²SCAN+rVV10", "program": "The DFT code and BoltzTraP2 26.3.1", "known_error": "In our tests on 28 metals, its plasma frequencies missed the measured ones by 13% in the median and were mostly too high, most of all in the magnets Fe and FeSn, at 1.7 and 2.6 times the measured."}, "notes": ["BoltzTraP2 interpolated the bands from 373 irreducible k-points. The sums over the Fermi surface are at 300 K, without spin–orbit coupling. The plasma frequency is Drude's, unscreened. All electrons are taken to have one mean free path λ, which isn't calculated. Correlations that make electrons heavier are left out."], "structure": {"cell": {"a": 4.982, "b": 5.151, "c": 19.991}, "sites": [["Ba", "2a", 0, 0, 0], ["Ba", "4j", 0.5, 0, 0.3219], ["Ge", "4i", 0, 0, 0.436], ["Bi", "4j", 0.5, 0, 0.138]], "relaxed_in": "r²SCAN+rVV10", "starting_structure": "a calculated one from the Alexandria database"}, "values": {"plasma_frequency_eV": 2.51, "rms_fermi_velocity_1e5_m_per_s": 4.45, "resistivity_times_mean_free_path_1e-16_ohm_m2": 39.8, "lowest_plasma_frequency_eV": 1.53, "highest_plasma_frequency_eV": 3.4, "resistivity_times_mean_free_path_along_best_axis_1e-16_ohm_m2": 27.0, "resistivity_times_mean_free_path_along_worst_axis_1e-16_ohm_m2": 75.9}, "ground_state": {"method": "r²SCAN+rVV10", "program": "dft", "energy_above_hull_meV_per_atom": 138, "magnetic_order": "none"}, "notes_on_the_results": {"notes": ["The plasma frequency is 3.40 eV along b, 2.25 along a and 1.53 along c, with a root mean square of 2.51. On their own k-mesh, these sums have 0.45 states per eV and atom at the Fermi level.", "The resistivity times λ is 27.0 × 10⁻¹⁶ Ω m² along b, 39.8 along a and 75.9 along c, with a harmonic mean of 39.8."]}, "run_times": {"this_property": ["r²SCAN+rVV10 single point with band energies, 5 runs (7 atoms, 160 k-points): from 7 s (bands at 62 k-points) to 28 s (bands at 320 k-points) on 16 vCPUs (AMD EPYC), summing to 81 s.", "BoltzTraP2, band interpolation and Boltzmann transport, 3 runs (7 atoms, 5 bands): from 3 s (62 irreducible k-points) to 3 s (373 irreducible k-points) on 4 vCPUs (Intel Xeon), summing to 9 s.", "Together these used 22 vCPU-minutes."]}}